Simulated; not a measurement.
{"formula": "Ba5ScS6", "space_group": "C2/m", "property": "electric field gradients and quadrupole couplings", "method": {"name": "r²SCAN+rVV10", "program": "dft", "known_error": "In our tests on 74 crystals, 83 quadrupole couplings of various elements lay typically 10% from the measured ones, and within 25% four times in five, though small ones can be far off."}, "notes": ["The gradients are for atoms at rest. Vzz is the tensor's principal value of largest size. A coupling is the size of eQVzz/h, for the isotope's tabulated quadrupole moment Q (Stone, IAEA, INDC(NDS)-0833, 2021). A site's number counts its element's sites in the structure's order."], "caution": "Some of these results are doubtful; see the notes after them.", "values": {"sites": {"Ba1": {"Vzz_1e21_V_per_m2": -13.3, "asymmetry": 0.96, "isotope": "137Ba", "quadrupole_coupling_size_MHz": 76.1, "highest_NQR_line_MHz": 43.5}, "Ba2": {"Vzz_1e21_V_per_m2": -7.7, "asymmetry": 0.32, "isotope": "137Ba", "quadrupole_coupling_size_MHz": 43.9, "highest_NQR_line_MHz": 22.3}, "Ba3": {"Vzz_1e21_V_per_m2": 6.22, "asymmetry": 0.08, "isotope": "137Ba", "quadrupole_coupling_size_MHz": 35.5, "highest_NQR_line_MHz": 17.8}, "Sc": {"Vzz_1e21_V_per_m2": -0.28, "asymmetry": 0.93, "Vzz_axis": "along b", "isotope": "45Sc", "quadrupole_coupling_size_MHz": 1.51, "highest_NQR_line_MHz": 0.293}, "S1": {"Vzz_1e21_V_per_m2": 3.68, "asymmetry": 0.28, "isotope": "33S", "quadrupole_coupling_size_MHz": 6.18, "highest_NQR_line_MHz": 3.13}, "S2": {"Vzz_1e21_V_per_m2": 3.65, "asymmetry": 0.15, "isotope": "33S", "quadrupole_coupling_size_MHz": 6.13, "highest_NQR_line_MHz": 3.08}}}, "structure": {"cell": {"a": 7.575, "b": 13.07, "c": 7.526, "beta": 109.67}, "sites": [["Ba", "2a", 0, 0, 0], ["Ba", "4g", 0, 0.3285, 0], ["Ba", "4h", 0, 0.1657, 0.5], ["Sc", "2d", 0, 0.5, 0.5], ["S", "4i", 0.2824, 0, 0.729], ["S", "8j", 0.2227, 0.3521, 0.725]], "relaxed_in": "r²SCAN+rVV10", "starting_structure": "a calculated one from the Alexandria database"}, "ground_state": {"method": "r²SCAN+rVV10", "program": "dft", "energy_above_hull_meV_per_atom": 94, "magnetic_order": "none"}, "notes_on_the_results": {"notes": ["At Sc, a coarser mesh of k-points changes the gradient by 7%.", "At Ba1, Ba2, Ba3, S1 and S2, a coarser mesh of k-points may change the gradient by up to a quarter, or by 0.04 × 10²¹ V/m² where it is small.", "Where the asymmetry is near 1, Vzz's sign and axis say little.", "The remaining notes are on the crystal's structure and ground state.", "The ground state's Fermi level lies about 0.6 eV above a gap of about 2.2 eV, with 1 electron between them for every 12 atoms."]}, "run_times": {"this_property": ["r²SCAN+rVV10 single point with electric field gradients, 2 runs (12 atoms): 15 s (294 k-points) and 37 s (576 k-points) on 16 vCPUs (Intel Xeon)."]}}